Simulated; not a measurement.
{"film": "CoSi", "face": "CoSi(100)", "precursor": "Co(CH2CHCH2)(CO)3", "co_reactants": ["SiH2Cl2"], "about": "A calculated cycle of thermal atomic layer deposition (ALD), in growth on one face of the film itself, so it says nothing of nucleation on another material. Its values are calculated, and use a measurement only where they say so. The precursor and the process may never have been tried, and volatility wasn't calculated. * marks an adsorbed species, (g) a gas and (s) a solid. Formulas show which atoms are joined, and no multiple bonds.", "caveat": "In rev-vdW-DF2's tests of this slab with Cl, CO and an adatom, a finer k-mesh than the energies' moved an energy of adsorption by up to 0.008 eV (0.5%), a wider cell (where the site was the same) by 0.005 eV (0.3%), and more held layers by 0.01 eV (0.7%), where the percentages are of those energies' mean size. The clean slab has no moment in rev-vdW-DF2, but r²SCAN+rVV10 has a magnetic state that is 20 meV an atom lower, which isn't used.", "series": ["Thermal ALD on CoSi(100) with SiH2Cl2, in which the metal's precursor changes", "Thermal ALD on CoSi(100) from Co(CH2CHCH2)(CO)3, in which the co-reactant changes", "Thermal ALD from Co(CH2CHCH2)(CO)3 and SiH2Cl2, in which the film or its face changes"], "conditions": "Co(CH2CHCH2)(CO)3 at 10 Pa for 2 s, then SiH2Cl2 at 100 Pa for 10 s, each followed by 5 s in vacuum.", "method": {"slab": "The slab was cut from the crystal at rev-vdW-DF2's lattice (a = 4.419 Å), and is 7.5 Å thick, with its lowest 50% of atoms held and Co and Si outermost. In rev-vdW-DF2 it had the lowest surface energy, by only 1 to 3%, of 29 endings of 6 low-index faces that aren't polar, each in its smallest cell, at chemical potentials midway between those of the film's equilibria with its two neighbouring solids.", "dft": "Plane-wave PAW DFT in our DFT code. Each adsorbed fragment and each step was calculated alone on a slab about 11 to 14 Å wide. Learned potentials proposed poses and paths, and rev-vdW-DF2 gave the structures and the adsorbates' harmonic vibrations. r²SCAN+rVV10, optB88-vdW and RPBE are single points on those. optB88-vdW is close kin to rev-vdW-DF2, so their agreement shows little. RPBE has no dispersion, and can leave a molecule unbound on those structures, which acts as a false barrier to its landing, so its kinetics means little for bulky precursors. r²SCAN+rVV10 would make this slab a magnet, so for states with a moment it ran without spin, and rev-vdW-DF2's change with spin was added. ", "network": "The steps were listed by rule: the loss of each ligand, the scissions of small fragments, chosen transfers of H and of ligands, and the ways to volatile products. A step outside that list may be faster. A metal complex or silane that any of our cycles doses is taken only in the pose in which it lands, even where a step makes it on the face. Some have a form that is lower by 0.2 to about 2 eV, so such a step can be far too slow. A larger ligand breaks down only by the one or two routes that a rough search with the learned potential PET-MAD found easiest, and takes H in one order. That choice matters: for one Ru precursor, adding other cycles' carbon fragments cut the growth 7 to 600 times, and the precursor's own deposition thousands of times.", "rates": "Harmonic transition-state theory, on the adsorbates' own modes less a saddle's lowest, with those under 50 cm⁻¹ raised to that, and ideal gases with their full entropy. There's no tunnelling, and equivalent paths count once. Diffusion and a molecule's landing in its adsorbed state are assumed to have no barrier. An atom joins or leaves a solid, with no barrier, as a bare adatom. On a flat face a lone one usually lies well above the solid, so the last ligand may leave more easily at a real step or island. A metal atom can also do so with one of the face's O, as at a kink, and in a further run with one halogen. Either can give etching, which may or may not be real. Where DFT's layers of a compound film's own elements, or of Al or Zn, gather into islands, atoms also pass straight between those and the solids, which can speed etching as well as growth, though a step's values are a lone adatom's. Other atoms first have to leave theirs.", "simulation": "Our own mean-field rate equations, with 15 sites a nm² and nothing fitted to measurements, ran from the clean face for up to 100 cycles. Residues can go on building up for thousands, so even a growth that isn't marked as still changing may later fall, or stop. By-products never return, one with a metal, Si or B but no C or H leaves no faster than its vapour pressure in that functional allows (where it isn't also a reactant, and the calculated solids and 100 Pa of O2 can make it up; RPBE's is often many powers of ten above the others', and can give false etching), and the face keeps its structure. In a cycle, residues stay on top and block the face, and a solid that their chemical potentials favour is only noted. The precursor was also run by itself, on the steps that all its cycles on this face share, and once more with its metal's carbides, nitrides, oxides and phosphides free to grow and one atomic layer of the film within reach. Any carbon of its own can also become graphite, with no barrier, in a third such run, and in no other. In those three its own O, and its N except on a nitride, are crowded as its other fragments are. No other solid has a surface of its own, so the model can miss the growth of an oxide that ends a real window. The cycles ended sooner only where they repeated exactly, or were very slow to integrate. Any others are marked as still changing if their deposit varied by over 5% plus 0.005 atoms a nm² in the last 30, unless they swing. A swing's mean can depend on the time steps. The metal and each calculated compound of the film's two elements can grow, with no barrier to nucleation or to mixing, though a bare metal atom reaches a compound only through its pure solid, and one atomic layer of the earlier film can react in each cycle, or in the whole of a reactant's run by itself. Many windows rest on that depth. Si or B that nothing takes up stays adsorbed, so its dose limits itself by assumption. Bare foreign adatoms that are under 1e-20 a site name no solid, unless the face also holds islands of them, or bare carbon chains.", "crowding": "A fragment's binding weakens as in DFT's layers of it, or of one with the same two or more atoms other than H, and steeply beyond the densest, which a small cell can make too sharp for a large ligand. Any other, and NH3, is raised by the layer's spreading pressure times its van der Waals footprint, and if it's volatile by at most its binding. Any attraction in DFT's layers is left out, unless single atoms gather into islands. A gas with a calculated vapour pressure counts as volatile above 1e-4 Pa, a sharp switch that can itself start or stop the growth. Only this cycle's own layers lend their curves, so another cycle on this face may crowd the same fragment differently. A molecule that may lie on top of the layer takes almost no room, so one that evaporates slowly can pile up past a layer. A metal complex's saddle is raised as its reactants are, and any other by the mean of its two sides. There are no hydrogen bonds between unlike species, so NH3 and H2O are hindered too much. In 5678 of our rev-vdW-DF2 calculations of a fragment or a saddle in a layer of another, made after this rule was chosen, the mean rise was 0.52 eV, and 0.80 eV by this rule, whose mean error was 0.50 eV (77% of the rises' mean size). 40% of those layers were of O, CO, Cl or F, and 75% on pure metals. A full layer can jam, since a step's products need their whole size in it, which can give a false lack of growth. Growth can be very sensitive to those sizes: making one residue 7% smaller cut one cycle's a hundredfold, and giving fragments that differ only in H their own sizes, in place of one, moved some onsets by over 200 K, in several functionals alike. The model also assumes that H crowds only H, that bare metal atoms crowd only each other, that a co-reactant's own O, N, halogen, Si, B, Al or Zn species crowd only each other (but for O beside a halide or oxide precursor), and that all the rest crowd each other. In DFT's layers those groups do crowd each other. The assumption stands in for a real layer's defects and for reactions on top of it, so the groups' amounts can add up to more than a real face holds. One further run has a single group. Where a layer was calculated in two cells, and its lone fragment binds more strongly in the wider one than in the narrower, that gain is left out, as is any smaller repulsion."}, "checks_against_measurements": ["This model missed our pass mark against published processes (70% of each outcome right, and temperatures within 50 K, better than guessing their median and 75% in order). So did an earlier version, whose cases guided its changes. It ran at its own doses, on flat faces, and is fitted to no case, but wasn't built blind to any. Growth counted, self-limited or not, at any temperature that the paper tried, unless one foreign solid stayed favoured. The figures are rev-vdW-DF2's. Its new cases are too few for a pass. Of 6 processes that grew the metal, it grew it in 3, but all of those are just old cases with one more dose. In 6 that grew an oxide or a nitride, it grew no metal, but nothing else either. For 7 precursors, its temperatures of decomposition were a mean 219 K from the published ones (42% of the absolute temperature; +162 K with its sign), or 120 K (23%; +40 K) if their carbon can become graphite, against 85 K for guessing their median. Many of the published ones are only upper bounds, and one is disputed. On the old cases, which are no test of the changes, it grew the metal in 19 of the 24 that did (RPBE in 4, and rev-vdW-DF2 in 2 if every adsorbate crowds every other), and wrongly in 3 of the 11 that didn't. It was off by 78 K (16%; +58 K) in 18 lowest reported temperatures of growth, against 47 K for guessing, and by 267 K (50%; +255 K) in 8 of decomposition, or 126 K (24%; +37 K) with graphite, against 86 K. Temperatures outside 50 to 650 °C count as those ends, and without graphite 9 of the 15 precursors didn't decompose below 650 °C. Most of the processes that grew the metal burn the ligands of Ru, Rh or Ir, and none confirms the model's growth from a chloride, or of a silicide or an aluminide.", "Against the tabulated enthalpies of 26 whole reactions of 12 precursors (halides, carbonyls and RuO₄), for each molecule of precursor, the mean absolute error was 1.57 eV (47% of the mean size) in rev-vdW-DF2, 1.59 (47%) in r²SCAN+rVV10, 1.94 (57%) in optB88-vdW and 1.76 (52%) in RPBE. Every one was too far uphill in every method, so the methods' spread doesn't show this error. VASP repeated three of them in all but RPBE, and was a further 0.05 to 0.36 eV uphill (2% to 13% of the error). In rev-vdW-DF2, 93 differences between them of over 0.3 eV (5.1 on average) were 15% off, and 95% had the right sign. So rev-vdW-DF2 missed our pass mark (0.5 eV and 15%). For 3 that burn two precursors' ligands, the mean absolute error was 5.53 eV (8.9% of the mean size) in rev-vdW-DF2, 4.46 (7.1%) in r²SCAN+rVV10, 5.67 (9.1%) in optB88-vdW and 4.88 (7.8%) in RPBE. So rev-vdW-DF2 missed our pass mark (the same).", "Against 15 barriers of small molecules on Ru, Rh, Ir and NiAl, derived from measurements (three are those of functionals that match molecular beams, one of them RPBE), the mean absolute error was 0.41 eV (46% of the mean size) in rev-vdW-DF2, 0.50 (55%) in r²SCAN+rVV10, 0.35 (39%) in optB88-vdW and 0.16 (18%) in RPBE. On average rev-vdW-DF2 put the 7 from the gas 0.56 eV (77%) too low, the 5 splittings on the surface 0.29 eV (31%) too low and the 3 recombinations 0.28 eV (22%) too high. In rev-vdW-DF2, 29 differences between them of over 0.2 eV (0.87 on average) were 58% off, and 86% had the right sign. So rev-vdW-DF2 missed our pass mark (0.2 eV and 25%, with differences under 50% off and 85% right in sign). RPBE met it. Trends between faces are barely tested. No measured case had a halogen, a precursor or a large ligand, or was on Mo or a silicide.", "Against 9 binding energies of H, O and small molecules on Ru, Rh and Ir, derived from measurements, the mean absolute error was 0.33 eV (29% of the mean size) in rev-vdW-DF2, 0.49 (43%) in r²SCAN+rVV10, 0.33 (29%) in optB88-vdW and 0.29 (25%) in RPBE. In rev-vdW-DF2, all of them were too strong. RPBE's error is mostly that of NH₃ and two alkanes, which it binds too weakly or not at all. In rev-vdW-DF2, 7 differences between them of over 0.2 eV (0.61 on average) were 25% off, and 100% had the right sign. So rev-vdW-DF2 missed our pass mark (0.2 eV and 25%, with differences under 50% off and 85% right in sign). Trends between faces are barely tested. No measured case had a halogen, a precursor or a large ligand, or was on Mo or a compound."], "this_network": {"fragments": 75, "steps": {"with a saddle": 109, "with no saddle on their lowest proposed path": 5, "with an estimated top": 1, "dropped, since a fragment of theirs falls apart by itself": 1}, "layers": 17}, "how_steps_are_given": "All are for the bare face, and count from reactants that lie apart, so crowding changes them. A rate is the constant times each reactant's coverage, and a landing's is for one site at its dose's pressure. The bonds and the prefactor are rev-vdW-DF2's, and the prefactor goes with the electronic barrier at 300 °C. The lists of fastest steps rank only scissions, chosen transfers and desorption, and not additions or most other reverse steps, which may be faster.", "cycle": {"simulation": "rev-vdW-DF2's at 200 °C", "outcome": "self-limited growth, off the film's composition, with solid C favoured", "its last cycle's balance for each Co atom, to two figures, without traces but with side reactions, which an endless supply of gas can make huge": "Co(CH2CHCH2)(CO)3(g) + 130 SiH2Cl2(g) → CoSi2(s) + 4 SiHCl3(g) + 0.84 CH3CHCH2(g) + 120 SiCl2(g) + 0.13 C2H4(g) + 0.11 C2H2(g) + 3 CO(g) + 130 H2(g)", "route": "One closed route along that cycle's net flows, for one unit of CoSi2. Others run beside it, so its net reaction needn't be the balance.", "net": {"reaction": "Co(CH2CHCH2)(CO)3(g) + 6 SiH2Cl2(g) → CoSi2(s) + 4 SiHCl3(g) + CH3CHCH2(g) + 3 CO(g) + 7/2 H2(g)", "electronic energy, and free energy at 200, 300 and 400 °C with each gas at 1 bar, in eV": {"rev-vdW-DF2": [0.11, -2.6, -3.11, -3.63], "r²SCAN+rVV10": [0.16, -2.55, -3.06, -3.57], "optB88-vdW": [0.38, -2.33, -2.84, -3.36], "RPBE": [0.3, -2.41, -2.92, -3.44]}, "agreement": "The functionals agree on the sign at 300 °C, where they differ by up to 0.27 eV, or 9% of its mean size.", "by_other_methods": {"about": "Enthalpy at 298 K, partly from measurement. The gases and the solid's free atoms are in each method, in Gaussians, with rev-vdW-DF2's vibrations. The atoms condense by their elements' measured enthalpies of sublimation (CRC Handbook, 2000), and a compound forms from its elements in rev-vdW-DF2. It has no spin–orbit coupling, whose lowering of a heavy atom would put deposition further downhill. No rate or simulation uses it. Against the tabulated enthalpies of 12 reductions of gaseous halides and oxides by H₂, the mean absolute error was 0.46 eV (20% of the mean size) in ωB97M-V, 0.55 (23%) in ωB97M(2) and 0.35 (15%) in CCSD(T). So ωB97M-V missed our pass mark (0.5 eV and 15%). On the 26 reactions by which the slabs' methods were checked, the mean absolute error was 0.72 eV (21% of the mean size) in ωB97M-V, 0.85 (25%) in ωB97M(2) and 0.32 (9.4%) in CCSD(T). On the 3 that burn ligands, the mean absolute error was 1.68 eV (2.7% of the mean size) in ωB97M-V, 1.68 (2.7%) in ωB97M(2) and 0.32 (2.1%) in CCSD(T) (on the 1 that gave a value). No scored case had Rh or Ir. The double hybrid ωB97M(2) can break down on Ni and Co complexes: it gives 4.0 eV for Ni(CO)4 → Ni + 4 CO, over twice CCSD(T)'s 1.9. No scored case had Co.", "enthalpy_at_25_°C_eV": {"ωB97M-V": -2.32, "ωB97M(2)": 1.39}}}, "doses": [{"dose": "Co(CH2CHCH2)(CO)3", "sum": "Co(CH2CHCH2)(CO)3(g) + 3 Si* → CoSi2(s) + SiCH2CHCH2* + 3 CO(g)", "steps": [{"step": "Co(CH2CHCH2)(CO)3(g) → Co(CH2CHCH2)(CO)3*", "rev-vdW-DF2": [-2.01, 0.0, 3.8, 3.7, 3.7], "r²SCAN+rVV10": [-2.34, 0.0, 3.8, 3.7, 3.7], "optB88-vdW": [-1.94, 0.0, 3.8, 3.7, 3.7], "RPBE": [-0.17, 0.0, -1.5, -1.6, -1.7]}, {"step": "Co(CH2CHCH2)(CO)3* → Co(CH2CHCH2)(CO)2* + CO*", "rev-vdW-DF2": [-1.94, 0.36, 9.9, 10.6, 11.1], "r²SCAN+rVV10": [-1.96, 9.3, 10.1, 10.7], "optB88-vdW": [-1.92, 0.27, 10.8, 11.4, 11.7], "RPBE": [-2.08, 0.05, 13.0, 13.1, 13.1], "bonds_at_the_saddle": "Co–C 3.15 Å", "log10_prefactor": 13.7}, {"step": "Co(CH2CHCH2)(CO)2* → Co(CH2CHCH2)(CO)* + CO*", "rev-vdW-DF2": [-0.62, 0.22, 10.4, 10.9, 11.2], "r²SCAN+rVV10": [-0.71, 0.22, 10.4, 10.9, 11.2], "optB88-vdW": [-0.57, 0.22, 10.5, 10.9, 11.2], "RPBE": [-0.75, 0.13, 11.5, 11.7, 11.9], "bonds_at_the_saddle": "Co–C 2.35 Å", "log10_prefactor": 12.9}, {"step": "Co(CH2CHCH2)(CO)* → Co(CO)* + CH2CHCH2*", "rev-vdW-DF2": [0.38, 1.03, 2.4, 4.4, 5.8], "r²SCAN+rVV10": [0.42, 0.6, 2.9, 4.5], "optB88-vdW": [0.32, 0.9, 3.7, 5.4, 6.7], "RPBE": [0.25, 0.81, 4.7, 6.3, 7.4], "bonds_at_the_saddle": "Co–C 3.09 Å", "log10_prefactor": 13.4}, {"step": "CH2CHCH2* + Si* → SiCH2CHCH2*", "rev-vdW-DF2": [-0.04, 0.79, 3.9, 5.4, 6.4], "r²SCAN+rVV10": [-0.02, 0.75, 4.4, 5.7, 6.7], "optB88-vdW": [-0.01, 0.86, 3.2, 4.8, 5.9], "RPBE": [-0.05, 0.82, 3.7, 5.2, 6.2], "bonds_at_the_saddle": "C–Si 2.23 Å", "log10_prefactor": 12.3}, {"step": "Co(CO)* → Co* + CO*", "note": "Its lowest proposed path had no saddle. Any further barrier is the height of a pose on that path over the lowest one.", "rev-vdW-DF2": [0.09, 7.7, 8.4, 9.0], "r²SCAN+rVV10": [0.12, 0.37, 8.2, 8.9, 9.3], "optB88-vdW": [0.06, 7.9, 8.6, 9.1], "RPBE": [-0.01, 7.2, 8.1, 8.7], "log10_prefactor": 12.1}, {"step": "CO* → CO(g)", "times": "3", "rev-vdW-DF2": [2.08, 2.08, -5.6, -1.9, 0.6], "r²SCAN+rVV10": [2.26, 2.26, -7.5, -3.5, -0.7], "optB88-vdW": [2.04, 2.04, -5.2, -1.6, 0.9], "RPBE": [1.72, 1.72, -1.7, 1.3, 3.4], "log10_prefactor": 16.4}, {"step": "Co* → Co(s)", "note": "r²SCAN+rVV10's energy is left out, since the adatom's borrowed change with spin wouldn't cancel against the solid's own. That functional's simulation still uses it.", "reaction_energy_eV": {"rev-vdW-DF2": -1.12, "optB88-vdW": -1.08, "RPBE": -0.96}}, {"step": "1/2 Co(s) + Si* → 1/2 CoSi2(s)", "times": "2", "reaction_energy_eV": {"rev-vdW-DF2": -0.59, "r²SCAN+rVV10": -0.55, "optB88-vdW": -0.58, "RPBE": -0.57}}]}, {"dose": "SiH2Cl2", "sum": "SiCH2CHCH2* + 6 SiH2Cl2(g) → 4 SiHCl3(g) + CH3CHCH2(g) + 7/2 H2(g) + 3 Si*", "steps": [{"step": "SiH2Cl2(g) → SiH2Cl2*", "times": "6", "rev-vdW-DF2": [-1.66, 0.0, 4.9, 4.9, 4.8], "r²SCAN+rVV10": [-1.88, 0.0, 4.9, 4.9, 4.8], "optB88-vdW": [-1.6, 0.0, 4.9, 4.9, 4.8], "RPBE": [-0.72, 0.0, 4.9, 4.9, 4.8]}, {"step": "SiH2Cl2* → SiHCl2* + H*", "times": "6", "rev-vdW-DF2": [-0.08, 0.3, 10.6, 11.1, 11.4], "r²SCAN+rVV10": [-0.15, 0.34, 10.2, 10.8, 11.2], "optB88-vdW": [0.06, 0.33, 10.3, 10.8, 11.2], "RPBE": [0.02, 0.32, 10.4, 10.9, 11.3], "bonds_at_the_saddle": "Si–H 2.65 Å", "log10_prefactor": 13.7}, {"step": "SiHCl2* → SiCl2* + H*", "times": "6", "rev-vdW-DF2": [0.27, 0.27, 10.7, 11.2, 11.6], "r²SCAN+rVV10": [0.32, 0.32, 10.1, 10.7, 11.2], "optB88-vdW": [0.25, 0.25, 10.8, 11.3, 11.7], "RPBE": [0.26, 0.26, 10.8, 11.3, 11.7], "bonds_at_the_saddle": "Si–H 2.22 Å", "log10_prefactor": 13.6}, {"step": "SiCl2* → SiCl* + Cl*", "times": "2", "rev-vdW-DF2": [-0.06, 0.23, 10.1, 10.5, 10.8], "r²SCAN+rVV10": [0.01, 0.23, 10.1, 10.5, 10.8], "optB88-vdW": [-0.06, 0.22, 10.2, 10.6, 10.9], "RPBE": [-0.01, 0.19, 10.5, 10.8, 11.1], "bonds_at_the_saddle": "Cl–Si 3.58 Å", "log10_prefactor": 12.5}, {"step": "2 H* → H2*", "times": "7/2", "rev-vdW-DF2": [-0.21, 0.22, 11.6, 12.0, 12.3], "r²SCAN+rVV10": [-0.26, 0.16, 12.2, 12.5, 12.7], "optB88-vdW": [-0.2, 0.26, 11.1, 11.6, 11.9], "RPBE": [-0.21, 0.26, 11.1, 11.6, 11.9], "bonds_at_the_saddle": "H–H 1.97 Å", "log10_prefactor": 13.9}, {"step": "H2* → H2(g)", "times": "7/2", "rev-vdW-DF2": [0.66, 0.66, 8.5, 9.6, 10.3], "r²SCAN+rVV10": [0.83, 0.83, 6.6, 8.0, 9.0], "optB88-vdW": [0.59, 0.59, 9.2, 10.2, 10.8], "RPBE": [0.44, 0.44, 10.8, 11.5, 11.9], "log10_prefactor": 15.3}, {"step": "SiCH2CHCH2* + Cl* → SiClCH2CHCH2*", "rev-vdW-DF2": [-0.28, 0.11, 11.5, 11.8, 11.9], "r²SCAN+rVV10": [-0.32, 0.1, 11.7, 11.9, 12.0], "optB88-vdW": [-0.29, 0.08, 11.9, 12.0, 12.1], "RPBE": [-0.18, 0.2, 10.7, 11.0, 11.3], "bonds_at_the_saddle": "Si–Cl 3.83 Å", "log10_prefactor": 12.8}, {"step": "SiClCH2CHCH2* → CH2CHCH2* + SiCl*", "rev-vdW-DF2": [0.29, 0.94, 3.1, 4.9, 6.1], "r²SCAN+rVV10": [0.37, 0.99, 2.6, 4.4, 5.7], "optB88-vdW": [0.26, 0.98, 2.8, 4.6, 5.8], "RPBE": [0.26, 0.99, 2.6, 4.4, 5.7], "bonds_at_the_saddle": "C–Si 2.44 Å", "log10_prefactor": 13.1}, {"step": "CH2CHCH2* + H* → CH3CHCH2*", "rev-vdW-DF2": [-0.11, 0.51, 7.6, 8.5, 9.2], "r²SCAN+rVV10": [-0.04, 0.5, 7.6, 8.6, 9.3], "optB88-vdW": [-0.12, 0.58, 6.8, 7.9, 8.7], "RPBE": [-0.23, 0.52, 7.4, 8.4, 9.1], "bonds_at_the_saddle": "C–H 1.58 Å", "log10_prefactor": 13.0}, {"step": "CH3CHCH2* → CH3CHCH2(g)", "rev-vdW-DF2": [1.32, 1.32, 4.0, 6.3, 7.8], "r²SCAN+rVV10": [1.47, 1.47, 2.4, 5.0, 6.8], "optB88-vdW": [1.29, 1.29, 4.4, 6.6, 8.1], "RPBE": [0.49, 0.49, 12.9, 13.1, 13.1], "log10_prefactor": 17.9}, {"step": "SiCl* → Cl* + Si*", "times": "3", "rev-vdW-DF2": [0.03, 0.09, 11.6, 11.8, 11.9], "r²SCAN+rVV10": [-0.03, 0.1, 11.5, 11.7, 11.8], "optB88-vdW": [0.04, 0.09, 11.7, 11.8, 11.9], "RPBE": [-0.03, 0.09, 11.7, 11.8, 11.9], "bonds_at_the_saddle": "Si–Cl 3.07 Å", "log10_prefactor": 12.6}, {"step": "SiCl2* + Cl* → SiCl3*", "times": "4", "rev-vdW-DF2": [-0.05, 0.07, 12.1, 12.2, 12.3], "r²SCAN+rVV10": [0.08, 0.17, 11.0, 11.3, 11.5], "optB88-vdW": [-0.19, 0.0, 13.0, 13.1, 13.1], "RPBE": [-0.22, 0.0, 13.0, 13.1, 13.1], "bonds_at_the_saddle": "Cl–Si 2.69 Å", "log10_prefactor": 12.8}, {"step": "SiCl3* + H* → SiHCl3*", "times": "4", "note": "In DFT further bonds parted beyond its top.", "rev-vdW-DF2": [7.7, 8.7, 9.3], "r²SCAN+rVV10": [0.49, 0.49, 7.4, 8.4, 9.2], "optB88-vdW": [0.45, 0.6, 6.5, 7.6, 8.4], "RPBE": [0.65, 0.68, 5.5, 6.8, 7.7], "bonds_at_the_saddle": "Si–H 2.49 Å", "log10_prefactor": 12.8}, {"step": "SiHCl3* → SiHCl3(g)", "times": "4", "rev-vdW-DF2": [4.6, 6.6, 8.0], "r²SCAN+rVV10": [1.27, 1.27, 3.8, 6.0, 7.5], "optB88-vdW": [4.6, 6.6, 8.0], "RPBE": [-0.01, 0.0, 13.0, 13.1, 13.1], "log10_prefactor": 17.1}]}]}, "competing_reactions": {"fastest_steps_of_each_reactant_and_ligand": {"Co(CH2CHCH2)(CO)3*": [{"step": "Co(CH2CHCH2)(CO)3* → Co(CH2CHCH2)(CO)2* + CO*", "values": "as above"}, {"step": "Co(CH2CHCH2)(CO)3* → Co(CH2CHCH)(CO)3* + H*", "rev-vdW-DF2": [-0.29, 0.55, 9.0, 9.9, 10.5], "r²SCAN+rVV10": [-0.31, 0.59, 8.7, 9.6, 10.3], "optB88-vdW": [-0.21, 0.54, 9.1, 10.0, 10.6], "RPBE": [-0.19, 0.28, 11.9, 12.3, 12.5], "bonds_at_the_saddle": "C–H 1.54 Å", "log10_prefactor": 14.8}, {"step": "Co(CH2CHCH2)(CO)3* + H* → Co(CO)3* + CH3CHCH2*", "note": "Its top is the highest of several saddles.", "rev-vdW-DF2": [-1.77, 0.81, 5.2, 6.8, 7.9], "r²SCAN+rVV10": [-1.74, 0.96, 3.7, 5.5, 6.8], "optB88-vdW": [-1.8, 0.76, 5.7, 7.2, 8.2], "RPBE": [-2.16, 0.65, 7.0, 8.2, 9.1], "bonds_at_the_saddle": "Co–C 2.06 Å, C–H 1.73 Å", "log10_prefactor": 13.9}, {"step": "Co(CH2CHCH2)(CO)3* → Co(CH2CHCH2)(CO)3(g)", "rev-vdW-DF2": [2.01, 2.01, -1.3, 2.3, 4.8], "r²SCAN+rVV10": [2.34, 2.34, -4.9, -0.6, 2.3], "optB88-vdW": [1.94, 1.94, -0.7, 2.9, 5.3], "RPBE": [0.17, 0.17, 13.0, 13.1, 13.1], "log10_prefactor": 20.0}], "SiH2Cl2*": [{"step": "SiH2Cl2* → SiHCl2* + H*", "values": "as above"}, {"step": "SiH2Cl2* → SiH2Cl* + Cl*", "rev-vdW-DF2": [-0.2, 0.42, 8.5, 9.3, 9.9], "r²SCAN+rVV10": [-0.28, 8.1, 9.0, 9.6], "optB88-vdW": [-0.08, 8.7, 9.4, 10.0], "RPBE": [-0.05, 0.38, 9.0, 9.7, 10.2], "bonds_at_the_saddle": "Si–Cl 2.92 Å", "log10_prefactor": 13.0}, {"step": "SiH2Cl2* → SiH2Cl2(g)", "rev-vdW-DF2": [1.66, 1.66, -0.3, 2.7, 4.7], "r²SCAN+rVV10": [1.88, 1.88, -2.5, 0.8, 3.2], "optB88-vdW": [1.6, 1.6, 0.4, 3.2, 5.2], "RPBE": [0.72, 0.72, 9.8, 11.0, 11.8], "log10_prefactor": 17.3}], "CH2CHCH2*": [{"step": "CH2CHCH2* → CH2CHCH* + H*", "rev-vdW-DF2": [0.49, 1.27, 2.0, 4.1, 5.6], "r²SCAN+rVV10": [1.38, 0.8, 3.2, 4.8], "optB88-vdW": [0.54, 1.29, 1.8, 4.0, 5.5], "RPBE": [0.59, 1.33, 1.4, 3.6, 5.2], "bonds_at_the_saddle": "C–H 1.84 Å", "log10_prefactor": 15.3}, {"step": "CH2CHCH2* → CH2CH* + CH2*", "rev-vdW-DF2": [0.4, 1.16, 1.6, 3.6, 5.0], "r²SCAN+rVV10": [1.17, 1.4, 3.5, 4.9], "optB88-vdW": [0.4, 3.3, 4.8], "RPBE": [0.43, 1.1, 3.2, 4.7], "bonds_at_the_saddle": "C–C 2.31 Å", "log10_prefactor": 13.8}], "CO*": [{"step": "CO* → CO(g)", "values": "as above"}, {"step": "CO* → C* + O*", "rev-vdW-DF2": [1.45, 2.74, -16.5, -11.6, -8.1], "r²SCAN+rVV10": [1.52, 2.84, -17.6, -12.5, -8.9], "optB88-vdW": [1.36, 2.79, -17.1, -12.0, -8.5], "RPBE": [2.04, 3.03, -19.7, -14.2, -10.3], "bonds_at_the_saddle": "C–O 1.86 Å", "log10_prefactor": 12.5}]}, "the_precursor_alone": {"gases_given_off_less_taken_up_per_nm2": {"CO(g)": 29, "H2(g)": 16, "Co(CH2CHCH2)(CO)3(g)": -9.6, "C2H2(g)": 7.1, "C2H4(g)": 0.24, "CH3CHCH2(g)": 0.13}, "left_on_each_nm2": {"C2*": 6.8, "Co*": 0.12}, "one_of_its_routes": "Co(CH2CHCH2)(CO)3(g) → Co(s) + 3/2 C2H2(g) + 3 CO(g) + H2(g)", "steps": [{"step": "Co(CH2CHCH2)(CO)3(g) → Co(CH2CHCH2)(CO)3*", "values": "as above"}, {"step": "Co(CH2CHCH2)(CO)3* → Co(CH2CHCH2)(CO)2* + CO*", "values": "as above"}, {"step": "Co(CH2CHCH2)(CO)2* → Co(CH2CHCH2)(CO)* + CO*", "values": "as above"}, {"step": "Co(CH2CHCH2)(CO)* → Co(CH2CHCH2)* + CO*", "rev-vdW-DF2": [-0.12, 0.35, 9.4, 10.2, 10.7], "r²SCAN+rVV10": [-0.2, 0.32, 9.8, 10.5, 11.0], "optB88-vdW": [-0.16, 0.28, 10.1, 10.8, 11.2], "RPBE": [-0.27, 0.23, 10.7, 11.2, 11.6], "bonds_at_the_saddle": "Co–C 2.37 Å", "log10_prefactor": 13.3}, {"step": "Co(CH2CHCH2)* → Co(CH2CHCH)* + H*", "rev-vdW-DF2": [0.5, 0.69, 6.3, 7.4, 8.2], "r²SCAN+rVV10": [0.53, 0.72, 6.0, 7.2, 8.0], "optB88-vdW": [0.52, 0.75, 5.7, 6.9, 7.8], "RPBE": [0.56, 0.73, 5.9, 7.1, 7.9], "bonds_at_the_saddle": "C–H 1.78 Å", "log10_prefactor": 13.5}, {"step": "Co(CH2CHCH)* → Co* + CH2CHCH*", "rev-vdW-DF2": [0.58, 1.41, -1.7, 0.8, 2.5], "r²SCAN+rVV10": [0.68, 1.61, -3.9, -1.0, 1.0], "optB88-vdW": [0.57, 1.4, -1.7, 0.8, 2.6], "RPBE": [0.54, 1.4, -1.7, 0.8, 2.6], "bonds_at_the_saddle": "Co–C 2.48 Å", "log10_prefactor": 13.1}, {"step": "CH2CHCH* → CH2CHC* + H*", "rev-vdW-DF2": [0.43, 0.91, 4.9, 6.4, 7.4], "r²SCAN+rVV10": [0.45, 0.98, 4.2, 5.8, 6.9], "optB88-vdW": [0.96, 4.4, 5.9, 7.1], "RPBE": [0.59, 1.1, 2.9, 4.7, 6.0], "bonds_at_the_saddle": "C–H 1.56 Å", "log10_prefactor": 14.4}, {"step": "CH2CHC* → CHC* + CH2*", "rev-vdW-DF2": [0.9, 1.49, -2.0, 0.6, 2.5], "r²SCAN+rVV10": [0.89, 1.48, -1.9, 0.7, 2.5], "optB88-vdW": [0.83, 1.53, -2.4, 0.3, 2.2], "RPBE": [0.67, 1.53, -2.4, 0.3, 2.2], "bonds_at_the_saddle": "C–C 2.14 Å", "log10_prefactor": 13.7}, {"step": "CO* → CO(g)", "times": "3", "values": "as above"}, {"step": "CH2* → CH* + H*", "rev-vdW-DF2": [0.2, 0.61, 7.7, 8.6, 9.3], "r²SCAN+rVV10": [0.07, 0.6, 7.8, 8.7, 9.4], "optB88-vdW": [0.24, 0.69, 6.8, 7.9, 8.7], "RPBE": [0.38, 0.79, 5.8, 7.1, 8.0], "bonds_at_the_saddle": "C–H 1.73 Å", "log10_prefactor": 14.0}, {"step": "CHC* + H* → C2H2*", "rev-vdW-DF2": [-0.6, 0.18, 10.6, 10.9, 11.1], "r²SCAN+rVV10": [-0.57, 0.17, 10.8, 11.1, 11.3], "optB88-vdW": [-0.53, 0.3, 9.3, 9.9, 10.3], "RPBE": [-0.45, 0.52, 7.1, 8.0, 8.7], "bonds_at_the_saddle": "C–H 1.78 Å", "log10_prefactor": 12.5}, {"step": "2 CH* → C2H2*", "times": "1/2", "rev-vdW-DF2": [-0.08, 1.26, 0.0, 2.3, 3.9], "r²SCAN+rVV10": [0.16, 1.41, -1.7, 0.9, 2.7], "optB88-vdW": [-0.03, 1.32, -0.7, 1.7, 3.4], "RPBE": [-0.23, 1.24, 0.2, 2.4, 4.0], "bonds_at_the_saddle": "C–C 2.10 Å", "log10_prefactor": 13.3}, {"step": "C2H2* → C2H2(g)", "times": "3/2", "rev-vdW-DF2": [2.07, 2.07, -4.1, -0.4, 2.2], "r²SCAN+rVV10": [2.26, 2.26, -6.2, -2.1, 0.7], "optB88-vdW": [1.93, 1.93, -2.7, 0.8, 3.2], "RPBE": [1.34, 1.34, 3.7, 6.0, 7.7], "log10_prefactor": 17.8}, {"step": "2 H* → H2*", "values": "as above"}, {"step": "H2* → H2(g)", "values": "as above"}, {"step": "Co* → Co(s)", "values": "as above"}]}, "by_thermodynamics": {"about": "Each reactant's most favourable overall reaction by itself or with the film, whatever its rate, among the calculated solids and this network's gases, by rev-vdW-DF2's free energy at 300 °C.", "Co(CH2CHCH2)(CO)3": {"reaction": "4 CoSi(s) + Co(CH2CHCH2)(CO)3(g) → 5/2 Co2Si(s) + 3/2 SiO2(s) + 19/4 C(s) + 5/4 CH4(g)", "electronic energy, and free energy at 200, 300 and 400 °C with each gas at 1 bar, in eV": {"rev-vdW-DF2": [-8.73, -8.06, -7.93, -7.79], "r²SCAN+rVV10": [-9.76, -9.09, -8.96, -8.82], "optB88-vdW": [-9.29, -8.63, -8.49, -8.35], "RPBE": [-6.76, -6.1, -5.97, -5.83]}, "agreement": "The functionals agree on the sign at 300 °C, where they differ by up to 2.99 eV, or 38% of its mean size."}, "SiH2Cl2": {"reaction": "1/2 CoSi(s) + SiH2Cl2(g) → 1/2 CoSi2(s) + 1/2 SiCl4(g) + H2(g)", "electronic energy, and free energy at 200, 300 and 400 °C with each gas at 1 bar, in eV": {"rev-vdW-DF2": [-0.19, -0.37, -0.4, -0.44], "r²SCAN+rVV10": [-0.21, -0.4, -0.43], "optB88-vdW": [-0.14, -0.33, -0.36], "RPBE": [-0.03, -0.21, -0.24, -0.27]}}}, "decomposition_in_the_gas": {"method": "Single points in Gaussian bases in our DFT code, on PBE0-D3(BJ) structures, for the single steps that a search with the learned potential OrbMol-v2 found likeliest. Saddles have transition-state theory's rates, and bonds that break without one a ceiling, from rejoining at every collision. The rates are for 10 Pa of the vapour in 100 Pa of N2, and are forward ones alone, so less is lost where the products rejoin. Surfaces, chains and routes of several steps aren't counted, and can be far faster. Against 5 measured rates of silanes' and aluminium alkyls' eliminations at high pressure, the rates were off by a mean factor of 18.1 in ωB97M-V, 19.8 in PBE0-D3(BJ) and 86.0 in r²SCAN-D4. As free-energy barriers, in ωB97M-V, 8 differences between them of over 0.2 eV (0.68 on average) were 29% off, and 100% had the right sign. So ωB97M-V missed our pass mark (tenfold, with differences under 50% off and 85% right in sign). No transition metal's rate was checked, nor the slowing at low pressure. These rates aren't in the simulation.", "Co(CH2CHCH2)(CO)3": {"fastest_at_400_°C": "Co(CH2CHCH2)(CO)3 → Co(CH2CHCH2)(CO)2 + CO", "log10 of a ceiling on the calculated channels' forward rate per second at 200, 300 and 400 °C": {"ωB97M-V": [5.6, 6.3, 6.6], "PBE0-D3(BJ)": [4.8, 5.8, 6.3], "r²SCAN-D4": [3.1, 4.9, 5.8], "ωB97M(2)": [0.8, 3.6, 5.1], "CCSD(T)": [4.6, 5.7, 6.3]}}, "SiH2Cl2": {"fastest_at_400_°C": "SiH2Cl2 → SiHCl + HCl", "log10 of the calculated channels' forward rate per second at 200, 300 and 400 °C": {"ωB97M-V": [-18.9, -13.3, -9.4], "PBE0-D3(BJ)": [-17.4, -12.1, -8.4], "r²SCAN-D4": [-18.2, -12.7, -8.9], "ωB97M(2)": [-19.7, -14.0, -10.0], "CCSD(T)": [-19.3, -13.6, -9.7]}}}}, "simulated_growth": {"about": "Simulated every 25 °C. Growth is the metal's atoms a nm² in the last cycle, and counts from 0.15. It's unlimited, as in chemical vapour deposition, if it's over 30 or if a dose of the precursor by itself still deposits over a quarter as much after 200 to 1,900 s of it, on the shared steps, which lack any traps or routes that this cycle's add. That deposit may then still be changing, by tenfold or more. What one reactant deposits otherwise is named at about that share, and etching is a net loss of the metal. Such rates assume an endless supply of gas. Self-limited growth needn't be saturated, since the cycle may clear the residues that stop a reactant by itself. A window is where growth is self-limited, the metal's share of the deposit is within 9 at.% of the film's, the precursor doesn't go on depositing with its residues, and no foreign solid is named. One is named only if it's favoured at the end of every dose (in unlimited growth, of the precursor's), among the elements and the incomplete set of compounds, nearly all binary, that were calculated. The face also has to hold over one atom a nm² of each of its foreign elements, even if only in whole ligands, so a solid may be favoured within a window too. Of several, the one that gains most for each of its atoms is named, though another may be more stable. Where the cycles swing, and no solid passes that test in all of them, one that passes it in over half of them is named. Wherever growth passed those tests as self-limited, up to five cycles were also run with the precursor's dose 100 times as long, and likewise with that of any co-reactant with Al or Zn. The precursor's part of a deposit is its metal, and that co-reactant's is all the rest. Unless that part was then under 4.5 atoms a nm², or under 7.5 times the usual growth, whole runs followed with the dose 10 and 100 times as long, and one that swings gives its mean. A rise from one length to the next is steep if each usual dose's length adds over 0.15 atoms a nm², and over a quarter of the usual growth. Growth doesn't count as self-limited where that part passes 45 atoms a nm² (80 for the precursor on a metal, with a co-reactant of Si or B, or with one of Al or Zn where the precursor alone deposits under 0.15) with or after a steep rise, even if it then levels off. Where the hundredfold dose gave under 45, but over 13.5 and over 22.5 times the usual growth, a dose 1,000 times as long was run too, which counts only if its own rise is steep. All those runs start from the clean face, which a longer dose can poison sooner, so a rise can be missed. All four functionals put every checked deposition from a halide, a carbonyl or RuO4 too far uphill, by about half of its enthalpy's mean size, so a lack of growth, or etching, may be false even where they agree.", "doubt": "Any metal from the precursor by itself grows at this compound face's rates, though it would soon cover the face, so such growth may be false. The precursor's carbon has no sink in the model's main runs, so any that stays shuts the face, and limits the growth by assumption. A lack of deposition by the precursor alone, or a window's upper end, is therefore no sign that it's stable. In the other limit, if its carbon can also become graphite with no barrier, which may be too easy, the precursor alone first goes on depositing at 200 °C in rev-vdW-DF2. Only bare C atoms and chains become graphite, so any other fragments can jam the face, and delay that by over 100 K. Growth counts as self-limited at 375 to 650 °C in RPBE, though it's unlimited at a lower temperature. Only thresholds tell the two apart, so it may still rise in step with the dose.", "rev-vdW-DF2": {"outcomes": {"50 to 75 °C": "no growth of CoSi, with solid C favoured", "100 to 275 °C": "self-limited growth, off the film's composition, with solid C favoured", "300 °C": "growth, off the film's composition, with solid C favoured; the deposit rises steeply with a longer dose of Co(CH2CHCH2)(CO)3, to several layers", "325 to 425 °C": "unlimited growth, off the film's composition, with solid C favoured; a dose converts or removes nearly all of the main solid within reach, so the amounts may depend on that assumed depth", "450 to 650 °C": "unlimited growth, off the film's composition, with solid C favoured; a dose converts or removes nearly all of the main solid within reach, so the amounts may depend on that assumed depth; the precursor by itself deposits more if its residues can form Co3C (which is unstable to its elements at 300 °C, and so stands for an impure film)"}, "°C": [100, 150, 200, 250, 300, 350], "Co in a cycle": [0.2, 5.2, 4.9, 6.3, 5.7, 6.4], "Si in a cycle": [3.0, 10, 9.8, 13, 11, 13], "Co from the precursor alone, with no sink for its carbon": [0.006, 0.012, 0.12, 0.075, 1.3, 2.5, 3.5], "Co from the precursor alone, if its residues can form solids, and its carbon graphite, with no barrier": [0.006, 0.014, 0.8, 12, 79, 520, 2600], "atoms a nm² in a cycle with longer doses of Co(CH2CHCH2)(CO)3": {"250 °C": {"times as long": [1, 10, 100], "Co": [4.9, 11, 70], "Si": [9.8, 23]}, "275 °C": {"times as long": [1, 10, 100], "Co": [5.7, 17, 120], "Si": [11, 34, 250]}, "300 °C": {"times as long": [1, 10, 100], "Co": [6.3, 22, 180], "Si": [13, 44, 350]}}, "C left in broken ligands by its first dose": [0.48, 4.7, 12, 12, 13, 14, 14], "at_75_°C_where_the_cycles_give_no_growth": {"left_on_each_nm2": {"SiCl*": 6.7, "Si*": 3.5, "CO*": 3.0, "Co(CH2CHCH2)(CO)*": 1.0}}}, "r²SCAN+rVV10": {"outcomes": {"50 °C": "no growth of CoSi, with solid SiO2 favoured", "75 to 100 °C": "no growth of CoSi, with solid C favoured", "125 to 475 °C": "self-limited growth, off the film's composition, with solid C favoured", "500 to 650 °C": "self-limited growth, off the film's composition, with solid C favoured; the precursor by itself deposits more if its residues can form Co3C (which is unstable to its elements at 300 °C, and so stands for an impure film)"}, "°C": [100, 150, 200, 250, 300, 350], "Co in a cycle": [0.086, 0.9], "Si in a cycle": [1.8], "Co from the precursor alone, with no sink for its carbon": [0.0065, 0, 0, 0.024, 0.19], "Co from the precursor alone, if its residues can form solids, and its carbon graphite, with no barrier": [0.0065, 0], "atoms a nm² in a cycle with longer doses of Co(CH2CHCH2)(CO)3": {"275 °C": {"times as long": [1, 10, 100], "Co": [0.71], "Si": [2.5, 13]}, "300 °C": {"times as long": [1, 10, 100], "Co": [1.7, 10], "Si": [21]}, "325 °C": {"times as long": [1, 10, 100], "Co": [0.98, 2.6, 14], "Si": [5.2, 28]}, "350 °C": {"times as long": [1, 10, 100], "Co": [3.1, 16], "Si": [6.2, 32]}, "375 °C": {"times as long": [1, 10, 100], "Co": [1.8, 19], "Si": [3.6, 6.9, 39]}, "400 °C": {"times as long": [1, 10, 100], "Co": [3.6, 21], "Si": [7.2, 43]}}, "still_changing_in_the_last_cycle": "100 °C", "C left in broken ligands by its first dose": [0.53, 2.6, 13, 13, 13, 14], "at_100_°C_where_the_cycles_give_no_growth": {"most_limiting_step": "None was confirmed. Making CO* → CO(g) ten times faster both ways raises the growth a few cycles later from 0.084 to 0.19, the most of 16 tried that pile up no residue, but that gain fades. Over the last 20 of 200 more cycles the mean growth is 0.04 with that haste, and 0.067 without. No other step was followed so long."}}, "optB88-vdW": {"outcomes": {"50 to 75 °C": "no growth of CoSi, with solid C favoured", "100 to 225 °C": "self-limited growth, off the film's composition, with solid C favoured", "250 °C": "unlimited growth, off the film's composition, with solid C favoured", "275 to 300 °C": "unlimited growth, off the film's composition, with solid C favoured; a dose converts or removes nearly all of the main solid within reach, so the amounts may depend on that assumed depth", "325 to 550 °C": "unlimited growth, off the film's composition, with solid C favoured", "575 to 650 °C": "unlimited growth, off the film's composition, with solid C favoured; the precursor by itself deposits more if its residues can form Co3C (which is unstable to its elements at 300 °C, and so stands for an impure film)"}, "°C": [100, 150, 200, 250, 300, 350], "Co in a cycle": [0.66, 2.4, 6.4, 9.4, 31, 180, 730], "Si in a cycle": [1.3, 4.9, 13, 19, 62, 370, 1500], "Co from the precursor alone, with no sink for its carbon": [0.0053, 0.26, 3.1, 27, 180, 740], "Co from the precursor alone, if its residues can form solids, and its carbon graphite, with no barrier": [0.0053, 0.03, 0.32, 5.9, 38, 290, 1700], "C left in broken ligands by its first dose": [0.71, 8.1, 11, 10, 10, 10, 10], "at_75_°C_where_the_cycles_give_no_growth": {"left_on_each_nm2": {"Si*": 7.9, "Co(CH2CHCH2)*": 0.43}, "most_limiting_step": "Co(CO)* → Co* + CO*, in the dose and purge of Co(CH2CHCH2)(CO)3. Its barrier on the bare face is 0.39 eV. Made ten times faster both ways, it raises the growth a few cycles later from 0.026 to 0.33, the most of 17 tried that pile up no residue. Over the last 20 of 200 more cycles the mean growth is 0.23 with that haste, and 0.028 without. It makes a bare adatom, which real growth may not need."}}, "RPBE": {"outcomes": {"50 to 175 °C": "no growth of CoSi, with solid C favoured", "200 °C": "self-limited growth, off the film's composition, with solid C favoured", "225 °C": "self-limited growth, off the film's composition", "250 °C": "unlimited growth, off the film's composition, with solid C favoured", "275 to 325 °C": "unlimited growth, off the film's composition", "350 °C": "unlimited growth, off the film's composition; the precursor by itself deposits more if its residues can form Co3C (which is unstable to its elements at 300 °C, and so stands for an impure film)", "375 to 650 °C": "self-limited growth, off the film's composition"}, "°C": [100, 150, 200, 250, 300, 350], "Co in a cycle": [0.0061, 0.017, 0.23, 0.32, 0.32, 0.3, 0.28], "Si in a cycle": [0.012, 0.033, 0.65, 0.64, 0.6, 0.56], "Co from the precursor alone, with no sink for its carbon": [0.0075, 0.012, 0.018, 0.13, 0.23, 0.12, 0.041], "the same if its residues can form solids": [0.0075, 0.012, 0.018, 0.13, 0.23, 0.18, 0.073], "Co from the precursor alone, if its residues can form solids, and its carbon graphite, with no barrier": [0.0076, 0.01, 0.021, 0.29, 0.34, 0.33, 0.3], "atoms a nm² in a cycle with longer doses of Co(CH2CHCH2)(CO)3": {"375 °C": {"times as long": [1, 10, 100], "Co": [0.29, 2.3, 7.0], "Si": [0.58, 4.6, 14]}, "400 °C": {"times as long": [1, 10, 100], "Co": [0.28, 2.0, 5.8], "Si": [0.56, 3.9, 12]}}, "still_changing_in_the_last_cycle": "75 °C", "C left in broken ligands by its first dose": [0.94, 1.0, 0.86, 0.8, 0.56, 0.51, 0.53], "at_175_°C_where_the_cycles_give_no_growth": {"left_on_each_nm2": {"Si*": 13, "CO*": 3.3}, "most_limiting_step": "CO* → CO(g), in the dose and purge of SiH2Cl2. Its barrier on the bare face is 1.72 eV. Made ten times faster both ways, it raises the growth a few cycles later from 0.069 to 0.25, the most of 30 tried that pile up no residue. Over the last 20 of 200 more cycles the mean growth is 0.25 with that haste, and 0.069 without."}}, "rev-vdW-DF2, if every adsorbate crowds every other": {"50 °C": "no growth of CoSi", "75 °C": "no growth of CoSi, with solid C favoured", "100 to 200 °C": "no growth of CoSi", "225 °C": "unlimited growth, off the film's composition", "250 to 375 °C": "unlimited growth, off the film's composition, with solid C favoured", "400 to 575 °C": "no growth of CoSi", "600 to 650 °C": "no growth of CoSi; the precursor by itself deposits more if its residues can form Co3C (which is unstable to its elements at 300 °C, and so stands for an impure film)"}, "rev-vdW-DF2, if a metal atom can join or leave the film with one halogen, as at a kink": {"50 to 75 °C": "no growth of CoSi, with solid C favoured", "100 to 275 °C": "self-limited growth, off the film's composition, with solid C favoured", "300 °C": "growth, off the film's composition, with solid C favoured; the deposit rises steeply with a longer dose of Co(CH2CHCH2)(CO)3, to several layers", "325 to 425 °C": "unlimited growth, off the film's composition, with solid C favoured; a dose converts or removes nearly all of the main solid within reach, so the amounts may depend on that assumed depth", "450 to 650 °C": "unlimited growth, off the film's composition, with solid C favoured; a dose converts or removes nearly all of the main solid within reach, so the amounts may depend on that assumed depth; the precursor by itself deposits more if its residues can form Co3C (which is unstable to its elements at 300 °C, and so stands for an impure film)"}}, "one_simulated_cycle": {"about": "Cycle 24 of rev-vdW-DF2's simulation at 200 °C, on each nm². Only the largest amounts are given.", "doses": [{"dose": "Co(CH2CHCH2)(CO)3", "gases_given_off_less_taken_up": {"CO(g)": 15, "Co(CH2CHCH2)(CO)3(g)": -5.2, "H2(g)": 1.6, "CH3CHCH2(g)": 0.45, "C2H2(g)": 0.33, "C2H4(g)": 0.32}, "left_after_its_purge": {"C2*": 2.4, "Si*": 2.3, "SiCH2CHCH2*": 2.2, "CH2CHC*": 1.8, "Co(CH2CHCH)*": 0.66, "SiClCH2CHCH2*": 0.37}, "change_in_solids": {"CoSi2(s)": 3.3, "CoSi(s)": 1.3}}, {"dose": "SiH2Cl2", "gases_given_off_less_taken_up": {"SiH2Cl2(g)": -660, "H2(g)": 650, "SiCl2(g)": 630, "SiHCl3(g)": 21, "CH3CHCH2(g)": 3.9, "C2H4(g)": 0.34, "C2H2(g)": 0.23}, "left_after_its_purge": {"Si*": 12, "C2*": 2.0, "CH2CHC*": 0.9, "SiCl*": 0.37, "CH*": 0.078}, "change_in_solids": {"CoSi2(s)": 1.9}}]}, "simulated_window_up_to_400_°C": {"rev-vdW-DF2": "none", "r²SCAN+rVV10": "none", "optB88-vdW": "none", "RPBE": "none", "agreement": "No functional has one.", "rev-vdW-DF2, if every adsorbate crowds every other": "none", "rev-vdW-DF2, if a metal atom can join or leave the film with one halogen, as at a kink": "none", "self-limited growth, without the window's other conditions": {"rev-vdW-DF2": "100 to 275 °C", "r²SCAN+rVV10": "125 to 400 °C", "optB88-vdW": "100 to 225 °C"}}}